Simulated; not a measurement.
{"formula": "SrMgZn", "space_group": "P-62m", "property": "orbital make-up of the electronic states", "method": {"name": "r²SCAN, with Löwdin's projections of the states", "program": "our DFT code", "known_error": "In our tests on 61 crystals, our DFT code and VASP agreed within 0.05 eV on a centre and 1 point on a share nine times in ten, but another choice of orbitals often changes a share by 10 to 60% of itself, and typically moves a centre by 0.1 eV, or by 0.3 for an early metal's d and 0.7 for a metal's p."}, "notes": ["Our DFT code projects the states on free atoms' orbitals, made orthogonal by Löwdin's method, and our own script averages over energy, so counts and shares are approximate.", "A shell's centre is the mean energy of the middle 80% of its filled states, over all its element's atoms, and its marks are the means around their 10% and 90% points. Its count includes its share of the bonds, so a formally empty shell has one too.", "In our tests against measurement (in arXiv:1505.05245 and arXiv:2007.11150), r²SCAN put the d states of Zn and Cd 1.6 to 3.2 eV too high.", "Energies are from the Fermi level, and states are counted down to −17 eV. A shell may have gaps between its marks, so its centre is a mean and needn't be a level. Weight in a distant band can pull a mark far out, and the centre too.", "Densities of states are of both spins, and are converged to about 5%, except beside narrow peaks and in dips. Those at the Fermi level are averaged over about 0.1 eV, so beside a steep edge they take in its tail.", "The empty d shell of Sr is projected on for the shares, and not for the counts.", "The d shell of Sr is wide enough to take in part of the neighbours' states, so its weight at the Fermi level can be too high."], "caution": "Some of these results are doubtful; see the notes after them.", "values": {"filled_shells": {"Zn 3d": {"electrons_per_atom": 10.0, "centre_eV": -7.29, "lower_mark_eV": -7.3, "upper_mark_eV": -7.2}}, "states_at_the_fermi_level_per_eV_per_atom": 0.68, "mean_states_per_eV_per_atom_in_ranges_from_the_fermi_level": {"−1.5 to 0 eV": 0.5, "−0.3 to 0 eV": 0.79, "0 to 0.3 eV": 0.73, "0 to 1.5 eV": 0.54}, "shares_at_the_fermi_level_percent": {"Sr 4d": 50, "the rest": 50}, "states_at_the_fermi_level_per_eV_per_atom_of_its_element": {"Sr 4d": 1.02, "Zn 3d": 0.004}}, "structure": {"cell": {"a": 8.107, "c": 4.393}, "sites": [["Sr", "3f", 0.4139, 0, 0], ["Mg", "3g", 0.7661, 0, 0.5], ["Zn", "1a", 0, 0, 0], ["Zn", "2d", "1/3", "2/3", 0.5]], "relaxed_in": "r²SCAN", "starting_structure": "a calculated one from the Alexandria database"}, "ground_state": {"method": "r²SCAN", "program": "our DFT code", "energy_above_hull_meV_per_atom": 23, "magnetic_order": "ferromagnetic", "kind_of_order_is_decided_in_this_method": false}, "notes_on_the_results": {"notes": ["Within 1.5 eV of the Fermi level the density of states, per eV and atom and averaged over about 0.1 eV, is highest (0.84) at −0.25 eV. It stays above half of that from −0.72 to +0.62 eV. Within 1.5 eV of the Fermi level it is lowest (0.24) at −1.40 eV.", "The rest of the states lies in shells that aren't named, such as most elements' outer s, or in no orbital, as between the atoms. At the Fermi level it is so large that the named shells are a poor description. Most metals' empty p shells aren't projected on, so their neighbours' counts and shares take in part of that weight.", "The remaining notes are on the crystal's structure and ground state.", "Another structure of this formula, one built by analogy with a form of SrMgPt, in space group P4/nmm, lies 17 meV per atom below the crystal.", "The magnetic order is undecided, since a rougher run with opposed spins, which are slight within the atomic spheres, ended near or below parallel spins and wasn't followed up. DFT often gives a metal weak moments that the real one lacks, so this one's may not be real."]}, "run_times": {"this_property": ["Our DFT code, r²SCAN single point with density of states, 4 runs (9 atoms, 1,500-point k-mesh for the density of states, spin-polarised): from 53 s (200 k-points) to 97 s (768 k-points) on 16 vCPUs (AMD EPYC), summing to 5.0 min.", "Of these, the runs added for the analysis of the shells (methods run: r²SCAN) used 38 vCPU-minutes.", "Of these, the runs added for the analysis of the Fermi level (methods run: r²SCAN) used 43 vCPU-minutes.", "A calculation may also rest on runs that weren't added for it."]}}